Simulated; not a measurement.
{"formula": "KIn(TeO3)2", "space_group": "Pnma", "property": "dielectric response", "method": {"name": "r²SCAN perturbation theory, at 0 K", "program": "dft", "known_error": "In our tests against measurements, in r²SCAN, electronic permittivities of main-group and closed-shell compounds were typically 4% too high (65 crystals), and static ones under 20 were 4% off (85, mostly measured at room temperature)."}, "notes": ["The indices and the reflectance, at normal incidence, hold well below the gap and above the vibrations, and the polarisability is by Clausius and Mossotti's relation. A single permittivity is a mean over directions, and the single index and the reflectance follow from the mean electronic permittivity. The principal indices are listed lowest first, and the birefringence is their spread.", "Tensors have x along a and y in the plane of a and b, and a Born tensor is that of the atom at its site's listed position, with a row for each direction of the field. An element's sites are numbered in the structure's order.", "The listed frequencies are harmonic, at Γ and transverse, with each degenerate set given once. Stability away from Γ wasn't calculated.", "The values leave out spin–orbit coupling.", "The remaining notes are on the crystal's structure and ground state.", "The gap in r²SCAN is typically 20 to 30% too narrow, by our tests."], "structure": {"cell": {"a": 13.387, "b": 5.852, "c": 8.313}, "sites": [["K", "4c", 0.129, 0.25, 0.0024], ["In", "4c", 0.4064, 0.25, 0.7891], ["Te", "4c", 0.1978, 0.25, 0.5122], ["Te", "4c", 0.4255, 0.25, 0.2137], ["O", "4c", 0.3363, 0.25, 0.5531], ["O", "4c", 0.4878, 0.25, 0.012], ["O", "8d", 0.0051, 0.5078, 0.8064], ["O", "8d", 0.2023, 0.005, 0.3676]], "relaxed_in": "r²SCAN", "starting_structure": "a measured one from the Crystallography Open Database"}, "values": {"static_permittivity": 8.6, "electronic_permittivity": 3.62, "ionic_permittivity": 4.99, "refractive_index": 1.9, "principal_refractive_indices": [1.87, 1.882, 1.952], "birefringence": 0.083, "reflectance_below_the_gap": 0.097, "electronic_polarisability_Å3_per_formula_unit": 18.1, "static_permittivity_tensor": [[7.08, 0, 0], [0, 10.4, 0], [0, 0, 8.3]], "electronic_permittivity_tensor": [[3.54, 0, 0], [0, 3.81, 0], [0, 0, 3.5]], "born_charges_e": [{"site": "K", "mean": 1.26, "tensor": [[1.22, 0, 0], [0, 1.25, 0], [0, 0, 1.32]]}, {"site": "In", "mean": 3.8, "tensor": [[3.47, 0, 0.42], [0, 4.37, 0], [0.44, 0, 3.55]]}, {"site": "Te1", "mean": 2.93, "tensor": [[3.71, 0, 0.52], [0, 3.0, 0], [0.96, 0, 2.09]]}, {"site": "Te2", "mean": 2.83, "tensor": [[2.09, 0, -0.27], [0, 3.22, 0], [-0.53, 0, 3.18]]}, {"site": "O1", "mean": -2.0, "tensor": [[-2.79, 0, -0.3], [0, -1.09, 0], [-1.08, 0, -2.11]]}, {"site": "O2", "mean": -1.74, "tensor": [[-1.83, 0, 0.01], [0, -1.03, 0], [0.66, 0, -2.36]]}, {"site": "O3", "mean": -1.76, "tensor": [[-1.56, -0.53, 0], [-1.01, -2.43, 0.32], [0.23, 0.28, -1.29]]}, {"site": "O4", "mean": -1.78, "tensor": [[-1.38, -0.53, -0.14], [-0.23, -2.43, -1.05], [0.03, -0.6, -1.54]]}], "infrared_active_frequencies_cm-1": [53, 66, 71, 84, 87, 88, 111, 118, 121, 126, 127, 138, 142, 150, 162, 164, 169, 178, 184, 194, 227, 266, 272, 276, 303, 326, 328, 332, 346, 351, 369, 401, 425, 456, 457, 665, 668, 695, 703, 720, 731, 783, 783, 801, 807], "permittivity_that_each_adds": [0.01, 0.35, 0.48, 0.12, 0.02, 0.0, 0.11, 0.12, 0.02, 0.01, 0.13, 0.0, 0.01, 0.62, 0.36, 0.01, 0.17, 0.0, 0.22, 0.01, 0.41, 0.11, 0.12, 0.05, 0.04, 0.05, 0.02, 0.05, 0.07, 0.15, 0.0, 0.33, 0.11, 0.02, 0.0, 0.05, 0.1, 0.11, 0.31, 0.04, 0.03, 0.01, 0.03, 0.0, 0.0], "other_optical_frequencies_cm-1": [44, 53, 57, 57, 59, 66, 71, 75, 77, 90, 91, 93, 94, 95, 100, 103, 109, 119, 121, 125, 127, 132, 132, 141, 142, 147, 151, 157, 160, 169, 169, 178, 181, 183, 201, 211, 217, 217, 258, 267, 286, 287, 298, 305, 315, 328, 339, 345, 347, 368, 369, 371, 385, 388, 404, 427, 446, 455, 652, 665, 668, 670, 699, 703, 708, 710, 711, 735, 765, 771, 802, 805], "highest_polar_longitudinal_frequency_cm-1": 813}, "ground_state": {"method": "r²SCAN", "program": "dft", "energy_above_hull_meV_per_atom": 0, "magnetic_order": "none"}, "notes_on_the_results": {"notes": ["Of the 4.99 that the ions add to the mean permittivity, 0.62 comes from the vibration at 150 cm⁻¹ (kinetic energy 53% O and 38% In), 0.48 from that at 71 cm⁻¹ (70% Te and 23% O) and 0.41 from that at 227 cm⁻¹ (80% O and 18% In). The lowest vibration that adds 0.1 or more is at 66 cm⁻¹ (84% O and 12% Te), and adds 0.35. The polar vibrations' mean frequency, weighted by what each adds and taken over inverse squares, is 129 cm⁻¹.", "The lowest optical vibration's kinetic energy is 63% Te, 18% O and 12% In, and the highest one's 93% O.", "The structure's symmetry forbids piezoelectricity."]}, "run_times": {"this_property": ["r²SCAN DFPT Γ-point phonons, permittivity and Born charges with their ground state (40 atoms, 18 k-points, further k-points of its own for the field's response): 3.0 min on 16 vCPUs (Intel Xeon)."]}}